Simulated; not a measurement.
{"film": "amorphous In–Ga–Zn oxide (In:Ga:Zn = 5:1:3)", "defect": "one H in an oxygen vacancy", "method": "Plane-wave PAW DFT in VASP 6.6.1, with the potentials In_d, Ga_d_GW, Zn, O and H, at 450 eV, in a periodic amorphous cell of about 72 metal atoms, made self-consistent at the one k-point (¼, ¼, ¼). Each run begins with a rough one in PBEsol, which in a charged cell gives a BRMIX warning, as it starts from neutral atoms. Every run is a single point at a structure that r²SCAN relaxed in our DFT code, in a cell that a learned potential had quenched. A defect's structure is a minimum from a search about one site. It needn't be the lowest there, nor its charge the stable one. The cell has one defect for about 100 O, and a uniform background cancels any charge. Its O are matched to the perfect film's by the least movement, which also names any vacant site, and a distance from the defect is from the nearest of that site and its H. r²SCAN and LAK are meta-GGAs, and HSE06 is a screened hybrid. A quadrupole coupling, as NMR sees it, is C_Q = eQV_zz/h, where V_zz is the largest principal value in size of the electric field gradient at the nucleus, with the atoms at rest and no spin. η is that tensor's asymmetry, from 0 to 1, and near 1 the sign of C_Q means little. Q is 2.85783 for ²H, −25.58 for ¹⁷O, 772 for ¹¹⁵In, 107 for ⁷¹Ga and 122 for ⁶⁷Zn, in mb (Pyykkö, Mol. Phys. 116, 1328, 2018), the last good to 8%. The cores are frozen, so their polarisation is left out. The atoms described are any H, any hydroxyl's O, the nearest metal to any H on metal and, where electrons are trapped, the nearby metal or pair of metals whose spheres gain most s electrons in r²SCAN. Beside an H, those must also match the metals that hold the electrons in our DFT code. If that leaves no O or no metal, the most changed one is added, which is that within 4 Å whose 1s level the defect moves most, up or down. In, Ga and Zn count as bonded to O within 2.65, 2.35 and 2.5 Å, and to H within 2.45, 2.2 and 2.25, and H to O within 1.3.", "film's_making": "The film is modelled by 6 cubic, periodic and stoichiometric cells of 168 atoms, with no surface and no hydrogen of their own. A learned potential cooled each from a melt, at 10 K/ps from 1,900 to 700 K, at no pressure. 2 more of this film's cells were dropped for beginning to crystallise. r²SCAN relaxed the cells to zero pressure, though a cube keeps a shear stress of about 1 GPa, and aged them: it put a vacancy (neutral, and +2) or a proton at each O, or a hydride beside each metal atom, relaxed, undid that and relaxed again, and kept any form that was over 0.04 eV lower with no O–O or metal–metal bond. A wider search can still find lower ones. A sputtered or ALD film isn't made so, and its structure may differ.", "known_errors": "Against PySCF's r²SCAN with all electrons in 11 small molecules, the gradients at In, Ga and Zn were on average 10 to 12% too small with the usual potentials, and 2 to 4% with semicore ones, which free the next s and p shells. With either they were about 4% too small at O, and 3% too large at H. In four cells of amorphous InGaZnO₄, semicore potentials raised In's by 10%, Ga's by 9% and Zn's by 4%. No value here is corrected for that. In five defects' cells with the usual potentials, a cutoff of 600 eV or four k-points moved an element's in r²SCAN by under 1% on average. No larger cell was tried, and no second code has repeated a film.", "lab_check": "Against seven measured couplings of Zn, Ga and O in crystalline oxides and hydroxides, r²SCAN's median miss was 20%, which misses our bar of 15%, LAK's 20% and HSE06's 18%. r²SCAN's were 20 to 26% too small at three Ga, 43% at the one Zn, and up to 17% too large at three O. With semicore potentials, which we tried afterwards, its median miss was 18%. We found none at In or H, or in a film.", "series": "Quadrupole couplings: single H atoms in oxygen vacancies in amorphous In–Ga–Zn oxide (In:Ga:Zn = 5:1:3)", "cell": {"name": "cell 3, site 114, from a later search", "atoms_with_no_defect": "In40 Ga8 Zn24 O96", "side_Å": 12.96, "film's_density_g/cm³": 6.31}, "charge": "−1", "hydrogen_is": "H on metal", "metals_about_the_vacant_site_in_the_perfect_film": "In3Zn", "atoms_within_4_Å_of_the_defect_or_described_below,_by_their_numbers_in_this_cell,_xyz_in_Å": "the vacant site: 1.08 0.08 -1.41; H 167: 0.00 0.00 0.00; In 18: 2.59 -0.46 -1.17; Zn 57: -0.18 -1.50 -0.68; In 30: 1.06 2.04 -1.67; In 3: -1.12 1.55 0.80; O 79: -0.35 -2.08 1.45; O 120: -2.55 0.04 0.18; O 123: -1.00 -1.06 -2.48; In 16: 0.23 -0.33 -3.93; O 81: 1.52 -2.51 -0.79; O 126: 0.89 2.30 1.12; O 109: -1.13 2.14 -1.26; O 93: 2.07 -1.24 -3.63; Zn 66: 0.27 -0.83 2.75; O 97: 0.93 1.62 -3.94; O 74: -0.82 0.84 2.76; In 27: -2.43 0.44 -2.05; O 108: -1.85 -2.67 -0.83; O 73: 4.16 0.69 -2.62; In 33: -2.56 -2.04 1.06; O 82: 3.74 -1.05 0.51; O 155: 2.79 3.20 -1.18; O 87: 1.87 0.33 3.05; Ga 40: 0.91 1.93 2.98; In 19: 1.25 -3.39 1.26; Zn 48: 3.76 -0.33 -4.20; O 164: -1.79 1.24 -3.91", "about_this_form": ["A wider search in r²SCAN has since found a lower form at this site and charge.", "In r²SCAN this form's highest filled level lies over the conduction edge or within 0.3 eV of it, so in a larger cell the band may take its electrons.", "Its H is bonded as at charge +1, and metals nearby trap the two further electrons. Except in Ga-rich films with no In, such forms nearly always lie over their site's form at +1 in HSE06, even with the Fermi level at the conduction edge."], "nuclei": [{"nucleus": "²H of atom 167", "is": "an H on metal", "neighbours_(and_how_many_O_each_metal_has)": "Zn at 1.66 Å (4 O), In at 2.07 Å (5 O); nearest O at 2.56 and 2.56 Å", "C_Q_MHz": {"r²SCAN": 0.058, "LAK": 0.06, "HSE06": 0.06}, "η": {"r²SCAN": 0.13, "LAK": 0.13, "HSE06": 0.13}}, {"nucleus": "¹⁷O of atom 79", "is": "the most changed O within 4 Å", "neighbours_(and_how_many_O_each_metal_has)": "Zn at 1.91 Å (4 O), In at 2.08 Å (5 O), Zn at 2.21 Å (4 O), In at 2.25 Å (6 O)", "from_the_defect_Å": 2.56, "in_the_perfect_film": "Zn at 1.92 Å (4 O), Zn at 2.11 Å (5 O), In at 2.13 Å (5 O), In at 2.31 Å (6 O)", "moved_from_there_Å": 0.38, "in_the_perfect_film_in_r²SCAN": {"C_Q_MHz": -3.01, "η": 1.0}, "C_Q_MHz": {"r²SCAN": -4.57, "LAK": -4.39, "HSE06": -4.81}, "η": {"r²SCAN": 1.0, "LAK": 0.97, "HSE06": 0.98}}, {"nucleus": "⁶⁷Zn of atom 57", "is": "the nearest metal to an H on metal", "neighbours": "O at 1.99, 2.03, 2.04 and 2.21 Å; H at 1.66 Å; nearest metal In at 2.99 Å", "from_the_defect_Å": 1.66, "in_the_perfect_film": "O at 2.01, 2.06, 2.06, 2.06 and 2.11 Å; nearest metal In at 3.06 Å", "moved_from_there_Å": 0.23, "in_the_perfect_film_in_r²SCAN": {"C_Q_MHz": 21.0, "η": 0.17}, "C_Q_MHz": {"r²SCAN": 12.9, "LAK": 13.2, "HSE06": 13.1}, "η": {"r²SCAN": 0.42, "LAK": 0.45, "HSE06": 0.43}}, {"nucleus": "¹¹⁵In of atom 18", "is": "a metal with a share of the trapped electrons", "neighbours": "O at 2.11, 2.34, 2.43 and 2.64 Å; nearest metal In at 2.97 Å", "from_the_defect_Å": 1.62, "in_the_perfect_film": "O at 2.12, 2.15, 2.22, 2.27, 2.31 and 2.44 Å; nearest metal Zn at 3.11 Å", "moved_from_there_Å": 0.59, "s_electrons_gained_in_r²SCAN": 0.2, "in_the_perfect_film_in_r²SCAN": {"C_Q_MHz": 198, "η": 0.83}, "C_Q_MHz": {"r²SCAN": -348, "LAK": -356, "HSE06": -372}, "η": {"r²SCAN": 0.51, "LAK": 0.47, "HSE06": 0.49}}, {"nucleus": "¹¹⁵In of atom 30", "is": "a metal with a share of the trapped electrons", "neighbours": "O at 2.14, 2.23, 2.23 and 2.32 Å; nearest metal In at 2.97 Å", "from_the_defect_Å": 1.98, "in_the_perfect_film": "O at 2.06, 2.09, 2.15, 2.19 and 2.31 Å; nearest metal In at 3.18 Å", "moved_from_there_Å": 0.21, "s_electrons_gained_in_r²SCAN": 0.09, "in_the_perfect_film_in_r²SCAN": {"C_Q_MHz": 329, "η": 0.27}, "C_Q_MHz": {"r²SCAN": 272, "LAK": 279, "HSE06": 285}, "η": {"r²SCAN": 0.33, "LAK": 0.39, "HSE06": 0.34}}], "other_atoms_within_4_Å": {"columns": "the atom (and its neighbours), its distance from the defect in Å, C_Q in MHz in the perfect film in r²SCAN, the same here in r²SCAN, LAK and HSE06, and η here in r²SCAN", "rows": ["In 3 (5 O and 1 H, was 5 O) 2.07 -177 -132 -130 -139 0.61", "O 120 (In4) 2.56 0.52 -0.64 -0.62 -0.65 0.73", "O 123 (In2GaZn) 2.60 2.72 -2.24 -2.09 -2.42 0.52", "In 16 (5 O) 2.69 223 -180 -179 -187 0.78", "O 81 (In3Zn) 2.70 1.60 2.59 2.41 2.77 0.96", "O 126 (In2Ga) 2.71 5.32 5.24 4.87 5.53 0.23", "O 109 (In4) 2.73 0.67 1.39 1.40 1.34 0.60", "O 93 (In3Zn) 2.77 -2.59 2.61 -2.44 2.77 0.97", "Zn 66 (4 O) 2.88 16.2 15.9 16.2 -16.8 0.99", "O 97 (In4) 2.97 3.01 2.91 2.71 3.04 0.23", "O 74 (InGaZn2) 3.00 2.19 -2.44 -2.46 -2.43 0.65", "In 27 (6 O) 3.21 -196 -184 -181 -194 0.15", "O 108 (In2GaZn) 3.35 -2.51 -3.00 -2.90 -3.09 0.89", "O 73 (In3Zn) 3.37 -1.72 -1.84 -1.77 -1.99 0.26", "In 33 (6 O) 3.44 -225 -192 -191 -202 0.52", "O 82 (In3) 3.47 -3.12 4.88 4.50 5.15 0.48", "O 155 (In3) 3.57 4.91 4.36 4.02 4.59 0.30", "O 87 (In2GaZn) 3.59 3.12 3.81 3.61 3.93 0.52", "Ga 40 (5 O) 3.67 -24.8 -24.8 -25.0 -25.6 0.37", "In 19 (5 O) 3.83 -198 -227 -226 -246 0.27", "Zn 48 (4 O) 3.89 20.9 18.4 18.9 18.9 0.10", "O 164 (In4, was In3) 3.98 4.39 3.45 3.18 3.66 0.36"]}, "run_times": ["r²SCAN ground state, with core levels and field gradients, in VASP, 2 runs (168 atoms): 393 to 543 s each on 16 vCPUs (AMD EPYC, Intel Xeon).", "LAK ground state, with core levels and field gradients, in VASP (168 atoms): 1,043 s on 16 vCPUs (AMD EPYC).", "HSE06 ground state, with core levels and field gradients, in VASP (168 atoms): 1,937 s on 16 vCPUs (Intel Xeon)."]}